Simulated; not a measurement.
{"formula": "FeCo", "space_group": "Cm", "property": "relaxed structure and formation energy", "method": {"name": "r²SCAN", "program": "dft", "known_error": "On magnetic metals in our tests, it missed measured formation enthalpies by 0.08 eV per atom and volumes by 2% on average. Its competing phases and elements may have used any of our builds. Put on one zero, their energies agreed within 0.13 meV per atom in nine of ten, but about one magnetic run in fifty ended in another state."}, "notes": ["A learned potential took the relaxation's first steps, and DFT finished it. No distortion of lower symmetry was looked for, except any that an order of spins or orbitals brings, so the crystal may be unstable against one.", "The hull is built from a list of measured and predicted phases of these elements, in the same method. Most of those were relaxed by a learned potential and then loosely by DFT, which in a few left the potential's cell as it was.", "In our tests the cohesive energies of 22 transition metals missed by 0.4 eV per atom on average, and a compound carries its elements' errors in proportion.", "The states at the Fermi level are averaged over about 0.1 eV.", "A label such as Fe1 counts that element's sites, in the structure's order.", "The formation energy is relative to ferromagnetic bcc Fe and ferromagnetic fcc Co (lower in r²SCAN than its usual form).", "r²SCAN puts the magnetic metals Cr, Fe and Co too low in energy beside many of their compounds, so one that has been made can seem unstable, most of all where that element is among its competing phases. In our tests, the formation energies of CoSb, Co₂P, Zr₂Co, HfCo₂, FeGe, FeSi and Cr₃Si lay about 0.1 to 0.2 eV per atom above measured ones, but those of Pt's alloys with Cr or Fe (CrPt₃, FePt, FePt₃ and Fe₃Pt) lay about as far below.", "r²SCAN can give a metal moments that are too large, or that the real one lacks, and can choose the wrong order."], "structure": {"cell": {"a": 8.988, "b": 2.824, "c": 5.669, "beta": 108.3}, "sites": [["Fe", "2a", 0, 0, 0], ["Fe", "2a", -0.0009, 0, 0.5045], ["Fe", "2a", 0.3271, 0, 0.1661], ["Co", "2a", 0.3323, 0, 0.6687], ["Co", "2a", 0.6643, 0, 0.3362], ["Co", "2a", 0.6658, 0, 0.834]], "relaxed_in": "r²SCAN", "before_relaxation": {"source": "a calculated one from the Alexandria database", "space_group": "Cm", "cell": {"a": 9.013, "b": 2.811, "c": 5.723, "beta": 108.38}, "sites": [["Fe", "2a", 0, 0, 0], ["Fe", "2a", 0.0005, 0, 0.5018], ["Fe", "2a", 0.3308, 0, 0.1665], ["Co", "2a", 0.336, 0, 0.6686], ["Co", "2a", 0.6647, 0, 0.3331], ["Co", "2a", 0.6654, 0, 0.8336]]}}, "values": {"formation_energy_eV_per_atom": -0.15, "energy_above_hull_meV_per_atom": 69, "cohesive_energy_eV_per_atom": 4.85, "band_gap_eV": 0.0, "states_at_fermi_level_per_eV_per_atom": 0.53, "unenhanced_sommerfeld_coefficient_mJ_per_K2_per_mol_of_atoms": 1.25, "density_g_per_cm3": 8.37, "volume_Å3_per_atom": 11.39, "magnetic_order": "ferromagnetic", "kind_of_order_is_decided_in_this_method": true, "net_moment_μB_per_formula_unit": 4.69, "dimensions_of_bonding": 3, "is_polar": true, "nearest_neighbours_Å": {"Fe–Co": 2.43}, "neighbours": {"Fe1": "7 Co (4 at 2.45, 2 at 2.46 and 1 at 2.85 Å) and 7 Fe at 2.49 to 2.86 Å", "Fe2": "8 Co (6 at 2.44 to 2.45 and 2 at 2.84 to 2.86 Å) and 6 Fe (2 at 2.49 and 4 at 2.81 to 2.86 Å)", "Fe3": "7 Co (4 at 2.43 to 2.44 and 3 at 2.83 to 2.88 Å) and 7 Fe (4 at 2.49, 1 at 2.79 and 2 at 2.82 Å)", "Co1": "7 Fe (4 at 2.45, 1 at 2.83 and 2 at 2.84 Å) and 7 Co (4 at 2.45 to 2.46 and 3 at 2.82 to 2.85 Å)", "Co2": "8 Fe (6 at 2.44 to 2.46 and 2 at 2.86 to 2.88 Å) and 6 Co (2 at 2.46, 3 at 2.82 and 1 at 2.85 Å)", "Co3": "7 Fe (6 at 2.43 to 2.45 and 1 at 2.85 Å) and 7 Co (2 at 2.45, 3 at 2.82 and 2 at 2.85 Å)"}, "lowest_mixture_of_other_formulas": [{"formula": "Fe9Co7", "space_group": "Pm-3m", "share_of_atoms": 0.533, "formation_energy_eV_per_atom": -0.205, "structure_is_from": "the Materials Project"}, {"formula": "Fe3Co4", "space_group": "I4/mmm", "share_of_atoms": 0.467, "formation_energy_eV_per_atom": -0.189, "structure_is_from": "Alexandria"}], "energy_above_that_mixture_meV_per_atom": 48}, "measured": ["Measured on FeCo (phase not stated): band gap 0 eV (metallic, no gap).", "Measured on CoFe (wairauite, Pm-3m): density 8.23 g/cm³ (calculated from X-ray cell).", "Measured on FeCo (phase not stated): density 8031 kg/m³.", "Measured on CoFe (wairauite, Pm-3m): density 8.2 g/cm³.", "Measured on Fe0.5Co0.5 (Pm-3m): saturation moment per atom 2.42 μB (magnetization).", "Measured on FeCo (phase not stated): saturation moment per atom 2.4 μB (293 K).", "Measured on FeCo (CuZn type, Pm-3m): saturation moment per atom 2.35 μB (0 K, ordered state).", "Measured on FeCo (Pm-3m): volume 11.66 Å³/atom (diffraction)."], "notes_on_the_results": {"notes": ["The crystal lies 69 meV per atom above another structure of this formula, a measured one (COD 9004229) in space group Pm-3m. That structure has a formation energy of −0.219 eV per atom and 11.4 Å³ per atom, and is listed with 2 atoms in its primitive cell. On its own mesh of k-points, that structure's gap is zero in r²SCAN."]}, "run_times": {"relaxation_and_ground_state": ["The learned potential PET-OMat, first guess at the structure, which DFT may not use (6 atoms): 7 s on 4 vCPUs (Intel Xeon).", "r²SCAN single point, 2 runs (6 atoms): 19 s (120 k-points, spin-polarised) and 28 s (800 k-points, light settings) on 4 vCPUs (Intel Xeon).", "r²SCAN single point, 51 runs (spin-polarised): from 7 s (6 atoms, 784 k-points, light settings) to 75 s (12 atoms, 756 k-points) on 16 vCPUs, summing to 20 min.", "r²SCAN relaxation, 4 runs (spin-polarised): from 12 s (6 atoms, 600 k-points, 7 steps) to 67 s (12 atoms, 324 k-points, 7 steps) on 16 vCPUs, summing to 3.0 min.", "r²SCAN single point with band energies, 2 runs (6 atoms, 1,152 k-points, spin-polarised): 16 s (bands at 435 k-points) and 31 s (bands at 434 k-points) on 16 vCPUs.", "Together these used 6.5 vCPU-hours."]}}